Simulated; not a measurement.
{"formula": "Ca2Pd3CuSn4", "space_group": "P-4m2", "property": "optical response and colour of a metal", "method": {"name": "r²SCAN", "program": "dft", "known_error": "In our tests on 21 metals, its reflectance near 633 nm missed the measured one by 4 percentage points in the median, but by 19 to 28 in copper, TiN and AuAl₂, and in an earlier test by 38 in VN."}, "notes": ["The spectrum is that of independent particles, without local fields or spin–orbit coupling. The free electrons' damping isn't calculated, but taken as 0.1 eV. The transitions between bands are smeared by 0.1 eV, and their lifetimes, which would smooth peaks and dips, are left out.", "A reflectance is a flat surface's at normal incidence, and the colour is that of its mirror reflection in daylight. They and ε are means over polarisations. The film is free-standing and has that mean ε, and the sunlight is AM1.5G. The sphere is far smaller than the wavelength, and a value for a range is a mean over photon energy. The dip is the lowest clear local minimum from 390 to 750 nm, and its place is only rough.", "The lowest plasmon is taken as the first energy at which ε₁ rises through zero with an ε₂ under 2, or under 5 if that zero is sharp. The strongest peak of energy loss can lie far higher. Over 8 eV ε₁ often grazes zero, so the plasmon can be many eV wide, and another zero could have counted. Its energy hasn't been tested against measurement."], "values": {"unscreened_plasma_energy_of_free_electrons_eV": 5.18, "least_unscreened_plasma_energy_over_polarisations_eV": 3.73, "polarisation_of_plasmon_and_onset": "across c", "lowest_plasmon_eV": 12.34, "interband_onset_eV": null, "reflectance_percent": {"450 nm": 40, "550 nm": 61, "633 nm": 72, "650 nm": 73}, "permittivity_at_633_nm": {"ε1": -11, "ε2": 8.9}, "dip_in_reflectance": {"wavelength_nm": 420, "reflectance_percent": 29}, "interband_ε2": {"0.5 eV": 81, "0.75 eV": 37, "1 eV": 24, "1.25 eV": 22, "1.5 eV": 20, "2 eV": 8.1, "3 eV": 5.3, "5 eV": 7.0}, "plasmonic_quality_−ε1/ε2_at_633_nm": 1.2, "colour_CIELAB": {"L*": 83, "a*": -2, "b*": 21, "C*": 21}, "sunlight_absorbed_by_an_opaque_piece_percent": 32, "daylight_through_a_10_nm_film_percent": 45, "width_of_hyperbolic_range_eV": 0.0, "absorption_of_a_small_sphere_in_water_um2_per_um3": {"400 to 700 nm": 34, "700 to 1350 nm": 4.5}, "mean_interband_ε2_from_800_to_2500_nm": 32}, "structure": {"cell": {"a": 4.506, "c": 10.859}, "sites": [["Ca", "2g", 0, 0.5, 0.2403], ["Pd", "1a", 0, 0, 0], ["Pd", "2g", 0, 0.5, 0.6354], ["Cu", "1b", 0.5, 0.5, 0], ["Sn", "1c", 0.5, 0.5, 0.5], ["Sn", "1d", 0, 0, 0.5], ["Sn", "2g", 0, 0.5, 0.8763]], "relaxed_in": "r²SCAN", "starting_structure": "a calculated one from the Alexandria database"}, "ground_state": {"method": "r²SCAN", "program": "dft", "energy_above_hull_meV_per_atom": 40, "magnetic_order": "none"}, "notes_on_the_results": {"notes": ["The free electrons' plasma energy is 5.18 eV (5.8 across c and 3.7 along c). The plasmon is given for light polarised across c, where the crystal conducts best. That polarisation's ε₁ first rises through zero at 2.98 eV, but with an ε₂ of 6.4 that is too damped to count as a plasmon. The lowest zero that is sharp, or has little loss, is the plasmon at 12.34 eV. By axis, the lowest plasmons are: none under 8 eV (a zero at 2.98 eV is too damped) across c and 2.89 eV along c.", "Up to 8 eV, the mean ε₂ of the transitions between bands has a local peak of 8.2 at 3.9 eV. For light polarised across c, the ε₂ of the transitions between bands is already over 1 at 0.3 eV, the lowest energy that is looked at, so no onset is given. A clear window, in which it stays under 1 just above the plasmon, is looked for only where the plasmon lies under 5 eV.", "At 633 nm, depending on the polarisation, it reflects 73% across c and 70% along c, a contrast of 3 points.", "Between 0.5 and 5 eV, a small sphere of it in water absorbs with its most prominent peak at 2.68 eV, where its cross-section for each volume is 58 μm² per μm³ and ε is −2.9 + 3.6i for the polarisation that absorbs most. By 5 eV that cross-section has risen further, to 71. The sphere's plasmon needs ε₁ near −3.5 and a small ε₂.", "From 4.30 eV to 4.76 eV, ε₁ is negative for one polarisation and positive for another, and that is the widest of several such stretches. But to count as hyperbolic it has to be larger in size than ε₂ in both, and no such range is 0.05 eV wide. Within that stretch it comes nearest at 4.44 eV, where ε is 0.43 + 6.8i across c and −1.5 + 7.6i along c."]}, "run_times": {"this_property": ["r²SCAN single point with independent-particle optics (10 atoms, 256 k-points, 128-point k-mesh for the optics, 166 bands, k·p interpolation between the k-points): 2.7 min on 4 vCPUs (AMD EPYC)."]}}